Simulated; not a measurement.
{"formula": "Ca3Ir2As4", "space_group": "C2/m", "property": "optical response and colour of a metal", "method": {"name": "r²SCAN", "program": "dft", "known_error": "In our tests on 21 metals, its reflectance near 633 nm missed the measured one by 4 percentage points in the median, but by 19 to 28 in copper, TiN and AuAl₂, and in an earlier test by 38 in VN."}, "notes": ["The spectrum is that of independent particles, without local fields or spin–orbit coupling. The free electrons' damping isn't calculated, but taken as 0.1 eV. The transitions between bands are smeared by 0.1 eV, and their lifetimes, which would smooth peaks and dips, are left out.", "A reflectance is a flat surface's at normal incidence, and the colour is that of its mirror reflection in daylight. They and ε are means over polarisations. The film is free-standing and has that mean ε, and the sunlight is AM1.5G. The sphere is far smaller than the wavelength, and a value for a range is a mean over photon energy.", "The lowest plasmon is taken as the first energy at which ε₁ rises through zero with an ε₂ under 2, or under 5 if that zero is sharp. The strongest peak of energy loss can lie far higher. Over 8 eV ε₁ often grazes zero, so the plasmon can be many eV wide, and another zero could have counted. Its energy hasn't been tested against measurement."], "values": {"unscreened_plasma_energy_of_free_electrons_eV": 2.86, "least_unscreened_plasma_energy_over_polarisations_eV": 1.32, "polarisation_of_plasmon_and_onset": "in the direction in which the crystal conducts best", "lowest_plasmon_eV": 16.96, "interband_onset_eV": null, "reflectance_percent": {"450 nm": 42, "550 nm": 44, "633 nm": 44, "650 nm": 44}, "permittivity_at_633_nm": {"ε1": 0.51, "ε2": 13}, "interband_ε2": {"0.5 eV": 36, "0.75 eV": 28, "1 eV": 26, "1.25 eV": 20, "1.5 eV": 16, "2 eV": 12, "3 eV": 9.2, "5 eV": 7.4}, "colour_CIELAB": {"L*": 72, "a*": -1, "b*": 2, "C*": 3}, "sunlight_absorbed_by_an_opaque_piece_percent": 52, "daylight_through_a_10_nm_film_percent": 41, "width_of_hyperbolic_range_eV": 0.0, "absorption_of_a_small_sphere_in_water_um2_per_um3": {"400 to 700 nm": 18, "700 to 1350 nm": 6.5}, "mean_interband_ε2_from_800_to_2500_nm": 24}, "structure": {"cell": {"a": 11.388, "b": 4.265, "c": 8.623, "beta": 113.78}, "sites": [["Ca", "2a", 0, 0, 0], ["Ca", "4i", 0.3751, 0, 0.2863], ["Ir", "4i", 0.3085, 0, 0.6223], ["As", "4i", 0.0942, 0, 0.3905], ["As", "4i", 0.3009, 0, 0.9035]], "relaxed_in": "r²SCAN", "starting_structure": "a calculated one from the Alexandria database"}, "ground_state": {"method": "r²SCAN", "program": "dft", "energy_above_hull_meV_per_atom": 100, "magnetic_order": "none"}, "notes_on_the_results": {"notes": ["The free electrons' plasma energy is 2.86 eV (3.6 along b, 3.1 at 10° from c and 1.3 at 34° from a). The plasmon is given for light polarised in the direction in which the crystal conducts best. That polarisation's ε₁ first rises through zero at 0.69 eV, but with an ε₂ of 18 that is too damped to count as a plasmon. The lowest zero that is sharp, or has little loss, is the plasmon at 16.96 eV.", "For light polarised in the direction in which the crystal conducts best, the ε₂ of the transitions between bands is already over 1 at 0.3 eV, the lowest energy that is looked at, so no onset is given. A clear window, in which it stays under 1 just above the plasmon, is looked for only where the plasmon lies under 5 eV.", "At 633 nm, by axis, ε is −9.6 + 20i at 16° from c, 4.6 + 7.5i at 39° from a and 6.5 + 11i along b. Depending on the polarisation, the reflectance runs from 31 to 64%, a contrast of 34 points by the unrounded values.", "The absorption of a small sphere of it in water has no strong, clear peak between 0.5 and 5 eV, but rises to 53 μm² per μm³ by 5 eV. The sphere's plasmon needs ε₁ near −3.5 and a small ε₂.", "From 4.77 eV to 7.93 eV, ε₁ is negative for one polarisation and positive for another, and that is the widest of several such stretches. But to count as hyperbolic it has to be larger in size than ε₂ in both, and no such range is 0.05 eV wide. Within that stretch it comes nearest at 5.08 eV, where ε is −1.2 + 7.5i along b and 3.9 + 7.6i nearly perpendicular to the bc plane."]}, "run_times": {"this_property": ["r²SCAN single point with independent-particle optics (9 atoms, 375 k-points, 144 bands, k·p interpolation between the k-points): 47 s on 16 vCPUs (AMD EPYC)."]}}